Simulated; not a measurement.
{"material": "amorphous Ga₀.₆Al₀.₄O₁.₅ on GaN", "family": "amorphous insulators on GaN and silicon carbide", "design": {"channel": "GaN", "host": "Ga", "guest": "Al", "share": 0.4, "nitrogen": 0}, "what": "one cell of amorphous Ga₀.₆Al₀.₄O₁.₅", "formula": "Al20Ga30O75", "method": "Quenched from the melt with the learned potential PET-MAD, which also gave the vibrations, and relaxed with its cell in r²SCAN (our DFT code). The gap with vibrations is from one snapshot, so its difference from the gap at rest is noisy. A gap is at Γ. It passes over one filled level for every 20 anions, and up to as many empty ones that are spread over fewer than ten atoms. The optical permittivity is from r²SCAN in VASP.", "check_against_measurements": {"summary": "Barriers for holes were compared with 18 photoemission values from three groups, mostly of simple oxides on GaN. A change of insulator within one group's values was 0.63 eV off, against 1.03 eV for predicting no change, but among the metal oxides alone it was hardly better than predicting no change. Barriers for electrons failed the same check (1.6 eV off, no better than no change), and oxynitrides, the interface's own dipole and the other properties are unchecked.", "properties": {"barrier for holes": {"bar": "missed, with an error in a change of 0.63 eV, where 0.5 was allowed and predicting no change gives 1.03", "least_change_taken_as_resolved": "0.65 eV"}}, "failed": {"barrier for electrons": "an error in a change of 1.63 eV, against a bar of 0.50 and 1.60 for predicting no change"}}, "known_limit": "Against 12 measured cases on GaN and SiC, ten of this method's conduction edges were within about 0.8 eV, as often high as low. MgO's was about 3 eV too low, and that of an oxide of Al and Ti 1.5 eV too high. So a change in the barrier for electrons between insulators was no better than predicting none.", "caveats": ["By our own rule, a cell is partly crystallised if its cations' strongest Bragg peak is over half a perfect crystal's. Glassy ones have 0.15 to 0.4 of it, and some lie between.", "The hybrid's gaps of these glasses can miss those of real films by about 2 eV either way. Silica's is 9.9 eV against a measured 8.9 (Afanas'ev and Stesmans, 2000), and MgO's barriers on GaN are 2.3 eV for holes and 0.1 for electrons, against a measured 1.2 and 2.8 (Supardan and colleagues, 2019)."], "quench_ps": 14.1, "partly_crystallised": false, "density_g_cm3": 4.429, "optical_permittivity_zz": 3.179, "gap_ev": {"r2scan": 3.079, "hse06": 4.206, "dielectric_dependent_pbe0": 5.599, "dielectric_dependent_pbe0_with_vibrations": 5.281}, "cations": {"Al": {"anions_around": 4.6, "median_bond_angstrom": 1.83}, "Ga": {"anions_around": 4.6, "median_bond_angstrom": 1.888}}, "largest_force_left_ev_angstrom": 0.03, "structure_from_learned_potential": {"lattice_angstrom": [[11.338, 0.0, 0.0], [0.0, 11.338, 0.0], [0.0, 0.0, 11.338]], "sites_fractional": [["Al", 0.5254, 0.0227, 0.5603], ["O", 0.9913, 0.7122, 0.0841], ["O", 0.8706, 0.2029, 0.9892], ["O", 0.7757, 0.8294, 0.0666], ["Ga", 0.5852, 0.1295, 0.7872], ["Al", 0.1355, 0.8103, 0.8193], ["O", 0.7382, 0.1423, 0.8402], ["Ga", 0.8904, 0.8092, 0.9401], ["Ga", 0.4568, 0.3577, 0.7676], ["Ga", 0.9994, 0.5679, 0.9784], ["Ga", 0.4135, 0.1613, 0.2136], ["O", 0.0424, 0.1356, 0.3504], ["O", 0.8527, 0.2474, 0.6447], ["O", 0.1747, 0.3959, 0.2546], ["O", 0.999, 0.2275, 0.8077], ["Al", 0.7564, 0.5821, 0.817], ["Ga", 0.1428, 0.7839, 0.0997], ["O", 0.2354, 0.2989, 0.9843], ["Al", 0.8722, 0.7926, 0.4605], ["Ga", 0.9071, 0.3499, 0.9039], ["O", 0.3752, 0.0169, 0.626], ["Ga", 0.658, 0.5936, 0.3034], ["O", 0.9875, 0.691, 0.5064], ["O", 0.8806, 0.4594, 0.0252], ["O", 0.7632, 0.7938, 0.5748], ["O", 0.5685, 0.2034, 0.2399], ["O", 0.8724, 0.8231, 0.3035], ["Ga", 0.2249, 0.0466, 0.0102], ["O", 0.2197, 0.6717, 0.1975], ["O", 0.5443, 0.7035, 0.279], ["Ga", 0.5145, 0.8706, 0.3108], ["O", 0.3584, 0.8011, 0.2966], ["O", 0.0169, 0.4492, 0.5853], ["Ga", 0.0239, 0.2873, 0.6449], ["O", 0.8457, 0.59, 0.6806], ["O", 0.979, 0.2839, 0.1737], ["O", 0.554, 0.1984, 0.9506], ["O", 0.4682, 0.657, 0.5462], ["O", 0.7068, 0.4393, 0.5504], ["Al", 0.0218, 0.9949, 0.6009], ["Ga", 0.4717, 0.6122, 0.6972], ["O", 0.5627, 0.1413, 0.4775], ["O", 0.571, 0.5022, 0.1167], ["Ga", 0.9926, 0.9694, 0.3123], ["Al", 0.5724, 0.354, 0.1821], ["Ga", 0.3526, 0.7584, 0.9452], ["Ga", 0.3266, 0.9152, 0.5041], ["Al", 0.405, 0.277, 0.9839], ["Al", 0.3383, 0.6352, 0.4699], ["Ga", 0.5132, 0.0254, 0.0027], ["O", 0.441, 0.6505, 0.8508], ["O", 0.2145, 0.0734, 0.8474], ["O", 0.6337, 0.0097, 0.6686], ["O", 0.4778, 0.0173, 0.8393], ["O", 0.3746, 0.1152, 0.0481], ["O", 0.4661, 0.4187, 0.9184], ["Al", 0.7552, 0.9546, 0.1607], ["O", 0.2627, 0.9047, 0.0816], ["O", 0.777, 0.2161, 0.3693], ["Ga", 0.1282, 0.7297, 0.5819], ["Al", 0.7077, 0.1932, 0.998], ["O", 0.509, 0.8567, 0.0043], ["O", 0.4207, 0.3226, 0.1396], ["O", 0.8905, 0.0341, 0.1868], ["O", 0.8846, 0.6534, 0.8904], ["Al", 0.5003, 0.5584, 0.9817], ["Al", 0.738, 0.3652, 0.4166], ["O", 0.4084, 0.6541, 0.068], ["Al", 0.9595, 0.1469, 0.1006], ["Ga", 0.2016, 0.2411, 0.8341], ["O", 0.1141, 0.8935, 0.2375], ["O", 0.7476, 0.8389, 0.841], ["O", 0.2391, 0.005, 0.4025], ["O", 0.2931, 0.8565, 0.8178], ["Ga", 0.9566, 0.5355, 0.4497], ["O", 0.2179, 0.5673, 0.5433], ["Ga", 0.1897, 0.1639, 0.4309], ["O", 0.489, 0.9026, 0.4698], ["Ga", 0.7273, 0.3474, 0.681], ["Al", 0.8711, 0.141, 0.7644], ["O", 0.6619, 0.9586, 0.2889], ["Ga", 0.6475, 0.1162, 0.3477], ["Ga", 0.9, 0.6906, 0.2168], ["O", 0.357, 0.5376, 0.3391], ["O", 0.0199, 0.4617, 0.8464], ["Ga", 0.9975, 0.5531, 0.7163], ["O", 0.7748, 0.6266, 0.4289], ["Al", 0.2728, 0.9269, 0.2537], ["Al", 0.2461, 0.4284, 0.6049], ["O", 0.7713, 0.6011, 0.1875], ["Al", 0.7275, 0.6133, 0.5804], ["O", 0.3889, 0.4627, 0.6697], ["Al", 0.3824, 0.6623, 0.2229], ["O", 0.6355, 0.6019, 0.7092], ["O", 0.1082, 0.4859, 0.0648], ["O", 0.3039, 0.2201, 0.3155], ["O", 0.8934, 0.0044, 0.6951], ["Ga", 0.7316, 0.4887, 0.0724], ["O", 0.9566, 0.9333, 0.4717], ["O", 0.0003, 0.5877, 0.2995], ["Ga", 0.6477, 0.7865, 0.9641], ["O", 0.1096, 0.1298, 0.0805], ["O", 0.115, 0.8852, 0.6598], ["O", 0.1738, 0.3355, 0.7062], ["O", 0.6347, 0.4281, 0.3185], ["Ga", 0.9345, 0.2547, 0.3255], ["O", 0.022, 0.8858, 0.9006], ["O", 0.103, 0.6747, 0.7338], ["O", 0.673, 0.0483, 0.063], ["Al", 0.3374, 0.9997, 0.7769], ["O", 0.3689, 0.2352, 0.8199], ["O", 0.6977, 0.3229, 0.0895], ["Al", 0.2994, 0.3788, 0.3408], ["O", 0.8914, 0.3959, 0.3946], ["O", 0.5821, 0.2742, 0.7051], ["O", 0.0859, 0.1415, 0.5777], ["O", 0.6572, 0.6176, 0.9456], ["Ga", 0.7553, 0.9047, 0.6923], ["O", 0.2598, 0.772, 0.4996], ["Ga", 0.1326, 0.324, 0.1091], ["Ga", 0.1283, 0.5451, 0.213], ["O", 0.7687, 0.4164, 0.8242], ["O", 0.1851, 0.7217, 0.9511], ["O", 0.4183, 0.9996, 0.2422], ["O", 0.2453, 0.3322, 0.4826]]}, "structure_after_r2scan": {"lattice_angstrom": [[11.13, -0.067, -0.029], [-0.067, 10.975, -0.069], [-0.029, -0.069, 11.762]], "sites_fractional": [["Al", 0.5304, 0.039, 0.5634], ["O", 0.9877, 0.7168, 0.0864], ["O", 0.8754, 0.2047, 0.9908], ["O", 0.7724, 0.8297, 0.0619], ["Ga", 0.5781, 0.1386, 0.7929], ["Al", 0.1294, 0.8094, 0.8214], ["O", 0.7354, 0.1465, 0.8449], ["Ga", 0.8897, 0.8121, 0.9429], ["Ga", 0.4376, 0.3643, 0.7653], ["Ga", 0.0235, 0.5776, 0.9673], ["Ga", 0.4091, 0.1501, 0.21], ["O", 0.0483, 0.1321, 0.3463], ["O", 0.8504, 0.2511, 0.6496], ["O", 0.1812, 0.3862, 0.2498], ["O", 0.9991, 0.2245, 0.8087], ["Al", 0.7564, 0.5848, 0.813], ["Ga", 0.1431, 0.7805, 0.0911], ["O", 0.2364, 0.2939, 0.9804], ["Al", 0.8589, 0.785, 0.4566], ["Ga", 0.9089, 0.3546, 0.9037], ["O", 0.3805, 0.0283, 0.6365], ["Ga", 0.6563, 0.6009, 0.3006], ["O", 0.9855, 0.6912, 0.5033], ["O", 0.8855, 0.4722, 0.0157], ["O", 0.7609, 0.793, 0.5806], ["O", 0.566, 0.1981, 0.2397], ["O", 0.8753, 0.8202, 0.3045], ["Ga", 0.2191, 0.0392, 0.008], ["O", 0.2267, 0.6741, 0.1853], ["O", 0.5416, 0.7142, 0.264], ["Ga", 0.5155, 0.8729, 0.3224], ["O", 0.3433, 0.7706, 0.3395], ["O", 0.0454, 0.4487, 0.5992], ["Ga", 0.0242, 0.2824, 0.6508], ["O", 0.8429, 0.5855, 0.6773], ["O", 0.977, 0.2872, 0.1771], ["O", 0.5529, 0.2007, 0.9534], ["O", 0.4667, 0.6467, 0.5401], ["O", 0.7067, 0.4425, 0.5453], ["Al", 0.0074, 0.0002, 0.5961], ["Ga", 0.4637, 0.6197, 0.6925], ["O", 0.5754, 0.1536, 0.4783], ["O", 0.5715, 0.5047, 0.1129], ["Ga", 0.9884, 0.9647, 0.3125], ["Al", 0.5735, 0.3538, 0.1817], ["Ga", 0.3542, 0.7651, 0.9447], ["Ga", 0.3311, 0.9137, 0.53], ["Al", 0.4049, 0.2773, 0.9836], ["Al", 0.3372, 0.6462, 0.4519], ["Ga", 0.5145, 0.0261, 0.9991], ["O", 0.4436, 0.6577, 0.8476], ["O", 0.2092, 0.0683, 0.8527], ["O", 0.6318, 0.0188, 0.6727], ["O", 0.4804, 0.0107, 0.8425], ["O", 0.3734, 0.1047, 0.053], ["O", 0.4582, 0.42, 0.9143], ["Al", 0.7499, 0.9536, 0.1594], ["O", 0.2631, 0.8849, 0.0463], ["O", 0.7864, 0.2272, 0.3665], ["Ga", 0.1121, 0.7542, 0.5866], ["Al", 0.7105, 0.195, 0.998], ["O", 0.5074, 0.8555, 0.0042], ["O", 0.4207, 0.3177, 0.1353], ["O", 0.8892, 0.0313, 0.1876], ["O", 0.8941, 0.6576, 0.8784], ["Al", 0.5011, 0.5592, 0.9784], ["Al", 0.7535, 0.3812, 0.4143], ["O", 0.4055, 0.6528, 0.0622], ["Al", 0.956, 0.1476, 0.1047], ["Ga", 0.1965, 0.2382, 0.8347], ["O", 0.1205, 0.8959, 0.2361], ["O", 0.744, 0.8405, 0.8407], ["O", 0.2339, 0.9922, 0.4277], ["O", 0.2877, 0.8517, 0.8153], ["Ga", 0.0279, 0.5338, 0.4509], ["O", 0.2027, 0.5543, 0.4908], ["Ga", 0.1892, 0.1607, 0.4354], ["O", 0.4911, 0.9122, 0.4755], ["Ga", 0.7223, 0.355, 0.6768], ["Al", 0.8651, 0.1433, 0.7652], ["O", 0.6618, 0.9615, 0.2885], ["Ga", 0.6531, 0.1252, 0.349], ["Ga", 0.9111, 0.6851, 0.2203], ["O", 0.3679, 0.5291, 0.3273], ["O", 0.0298, 0.4604, 0.8434], ["Ga", 0.9943, 0.5552, 0.7216], ["O", 0.7519, 0.6452, 0.4278], ["Al", 0.2645, 0.9069, 0.2979], ["Al", 0.2241, 0.4293, 0.5962], ["O", 0.7757, 0.5993, 0.1925], ["Al", 0.7214, 0.6153, 0.5785], ["O", 0.364, 0.4734, 0.6729], ["Al", 0.3871, 0.6544, 0.2164], ["O", 0.6309, 0.6012, 0.7075], ["O", 0.1108, 0.4784, 0.0644], ["O", 0.3131, 0.2093, 0.3218], ["O", 0.8856, 0.0059, 0.6935], ["Ga", 0.7369, 0.4925, 0.0723], ["O", 0.9492, 0.932, 0.4701], ["O", 0.0207, 0.5916, 0.2998], ["Ga", 0.6455, 0.7868, 0.9588], ["O", 0.1102, 0.1288, 0.0853], ["O", 0.1049, 0.901, 0.665], ["O", 0.1844, 0.3166, 0.7005], ["O", 0.6422, 0.4305, 0.3148], ["Ga", 0.9471, 0.262, 0.3265], ["O", 0.0225, 0.8947, 0.904], ["O", 0.1052, 0.6779, 0.7243], ["O", 0.6726, 0.0497, 0.0641], ["Al", 0.3364, 0.0028, 0.7817], ["O", 0.3702, 0.226, 0.8211], ["O", 0.7018, 0.3228, 0.093], ["Al", 0.3024, 0.3732, 0.3424], ["O", 0.9172, 0.406, 0.4078], ["O", 0.5727, 0.2835, 0.7077], ["O", 0.0745, 0.1439, 0.5688], ["O", 0.6602, 0.6151, 0.9421], ["Ga", 0.7478, 0.9037, 0.696], ["O", 0.2674, 0.7655, 0.5444], ["Ga", 0.1372, 0.3147, 0.1067], ["Ga", 0.1378, 0.5392, 0.2055], ["O", 0.7699, 0.4163, 0.8206], ["O", 0.1582, 0.6989, 0.9412], ["O", 0.4015, 0.9763, 0.2498], ["O", 0.2388, 0.3251, 0.4782]]}, "run_times": ["r²SCAN and HSE06 on the channel's crystal in our DFT code (4 atoms): 11 s on 16 vCPUs (Intel Xeon).", "melt, quench and vibrations of the glass with PET-MAD, 6 runs (125 atoms): 1,431 to 3,516 s each on 4 vCPUs (AMD EPYC, Intel Xeon).", "r²SCAN relaxation of the glass in our DFT code, 6 runs (125 atoms): 185 to 654 s each on 16 vCPUs (AMD EPYC, Intel Xeon).", "levels of the glass in our DFT code, once with HSE06 and twice with dielectric-dependent PBE0, 6 runs (125 atoms): 289 to 630 s each on 16 vCPUs (AMD EPYC, Intel Xeon).", "melt and quench of the insulator on the channel with PET-MAD, 10 runs (307 atoms): 743 to 2,523 s each on 16 vCPUs (AMD EPYC, Intel Xeon).", "r²SCAN relaxation of the stack in our DFT code, 10 runs (397 atoms): 287 to 835 s each on 16 vCPUs (AMD EPYC, Intel Xeon)."]}